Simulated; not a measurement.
{"formula": "Lu2SiO5", "space_group": "P2_1/c", "property": "point defect", "of": {"defect": "P on Si's site"}, "method": {"name": "DD-RSH-CAM supercell at one k-point, with the atoms held where r²SCAN left them after a search in PBEsol, and corrected for its size", "program": "VASP 6.6.1, with our DFT code for the band gap and the permittivities, and pydefect 0.10.1 for the correction", "known_error": "Seventeen donors' levels were 0.19 eV from measured ones on average, but the six deeper than 0.1 eV were 0.4 off and the worst 1.7."}, "notes": ["Charges from +1 to −1 were calculated, in a supercell of 128 atoms whose images lie 12.1 Å apart. There, at one mean-value k-point, away from Γ, VASP relaxed twelve defect structures with PBEsol, and then, with r²SCAN, the best at each charge that the defect held. A relaxation stops, often at its first step in the second functional, once it is predicted to gain under 4 meV more in the first or 8 meV in the second, and that gain is counted. One that runs out of steps may have up to 50 meV left. The size correction (after Kumagai and Oba) uses a static permittivity of 10.6 to 12.7 by axis.", "VASP then ran DD-RSH-CAM on four of the defect's structures and on the perfect cell, with the atoms held. Those are the states that were stable in r²SCAN or might become so, and the hybrid hasn't tested any other charge. The valence-band top is the perfect cell's highest level, moved by r²SCAN's step from its k-point to the true top, and the gap of 8.0 eV is DD-RSH-CAM's by our DFT code. DD-RSH-CAM's share of exact exchange falls from 100% at short range to 29% at long range, which is the inverse of the crystal's electronic permittivity, and is half way between at 0.3 Å.", "Only the nearest neighbours are listed, so longer bonds may be left out.", "In our tests on nine oxides of Zn, Cd or main-group metals, DD-RSH-CAM's gap was always wider than the measured one, by 0.7 eV on average. So this gap may be too wide, and levels may lie nearer one edge or both than is given.", "The remaining notes are on the crystal's structure and ground state.", "A real form can lie above another if it is made at high pressure or temperature. DFT can also misrank two forms, as r²SCAN puts rutile above anatase, and hcp Co above bcc.", "The gap in r²SCAN is typically 20 to 30% too narrow, by our tests."], "caution": "The crystal's structure or ground state is in some doubt; see the notes after the results.", "structure": {"cell": {"a": 9.044, "b": 6.636, "c": 6.609, "beta": 101.55}, "sites": [["Lu", "4e", 0.0328, 0.1187, 0.2296], ["Lu", "4e", 0.3557, 0.141, 0.0082], ["Si", "4e", 0.2978, 0.5966, 0.0002], ["O", "4e", 0.1081, 0.1216, 0.925], ["O", "4e", 0.1152, 0.6455, 0.9769], ["O", "4e", 0.2884, 0.0599, 0.3023], ["O", "4e", 0.3565, 0.0632, 0.6842], ["O", "4e", 0.3993, 0.704, 0.5031]], "relaxed_in": "r²SCAN", "starting_structure": "a measured one from the Crystallography Open Database"}, "values": {"host_band_gap_eV": 8.0, "stable_charges": [1, -1], "transition_levels": [{"charges": "+1/-1", "above_valence_band_eV": 6.42, "below_conduction_band_eV": 1.58}]}, "ground_state": {"method": "r²SCAN", "program": "our DFT code", "energy_above_hull_meV_per_atom": 19, "magnetic_order": "none"}, "notes_on_the_results": {"notes": ["As the Fermi level rises through the gap, the defect's charge goes from +1 to −1. (+1/−1) lies 6.42 eV above the valence-band top and 1.58 eV below the conduction-band bottom. It takes more than one electron at once (negative U), and there the charge 0 lies 1.27 eV higher.", "Counting from the valence-band top, the study from r²SCAN's energies, in HSE06's gap of 6.3 eV, has (+1/−1) at 4.97 eV. That puts (+1/−1) 1.38 eV below HSE06's conduction-band bottom.", "At a charge of +1, it has 4 O at 1.51 to 1.56 Å, where Si had 4 O at 1.61 to 1.66 Å. At a charge of −1, it has 3 O at 1.59 to 1.62 Å, where Si had 4 O at 1.61 to 1.66 Å (of which 1 O is now 2.94 Å away), and lies 1.0 Å off the site.", "The remaining notes are on the crystal's structure and ground state.", "The crystal lies 19 meV per atom above another structure of this formula, a measured one (COD 2300211) in space group C2/c."]}, "run_times": {"this_property": ["Our DFT code, r²SCAN DFPT permittivity and Born charges with their ground state (32 atoms, 24 k-points, further k-points of its own for the field's response): 34 s on 16 vCPUs (AMD EPYC).", "Our DFT code, RPA@r²SCAN dielectric matrix at one q-point with its ground state (32 atoms, 2 k-points, 1,621 empty bands, 150 eV screening cutoff): 1.7 min on 16 vCPUs (Intel Xeon).", "Our DFT code, DD-RSH-CAM single point (32 atoms, 18 k-points): 2.4 min on 16 vCPUs (Intel Xeon).", "Our DFT code, DD-RSH-CAM's screened stand-in single point with band energies (32 atoms, 18 k-points, bands at 2 k-points): 3.6 min on 16 vCPUs (AMD EPYC).", "Our DFT code, r²SCAN single point (32 atoms, 24 k-points): 24 s on 4 vCPUs (AMD EPYC).", "Our DFT code, HSE06 single point with band energies (32 atoms, 18 k-points, bands at 2 k-points): 2.9 min on 16 vCPUs (AMD EPYC).", "Our DFT code, r²SCAN single point with band energies (32 atoms, 54 k-points, bands at 4 k-points): 13 s on 16 vCPUs (AMD EPYC).", "Our DFT code, r²SCAN DFPT Γ-point phonons, permittivity and Born charges with their ground state (32 atoms, 24 k-points, further k-points of its own for the field's response): 2.2 min on 16 vCPUs (AMD EPYC).", "pydefect, finite-size charge corrections, 19 runs: 2 to 6 s each on 4 vCPUs, summing to 58 s.", "Its runs, timed or not, include those on the perfect crystal, and the semilocal search for the defect's structures."]}}